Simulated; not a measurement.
{"formula": "C10H12CdN2O8S2", "space_group": "P2_1/c", "property": "spin–orbit splittings at the band edges", "method": {"name": "r²SCAN with spin–orbit coupling", "program": "dft", "known_error": "In our tests on 11 semiconductors with no atom heavier than tellurium, r²SCAN's split-off energies were typically 5% under the measured ones (in Carrier and Wei, arXiv:cond-mat/0403409), while its gaps are usually too narrow, and its spin splittings have had only one test against measurement (Sakano et al., arXiv:1205.3005)."}, "notes": ["The bands, and so the gap, were made self-consistent with spin–orbit coupling, with no atom moved.", "The crystal has an inversion, which with time reversal keeps every level twofold, so no band's spins are split.", "Coordinates of k are in the reciprocal axes of the conventional cell.", "The remaining notes are on the crystal's structure and ground state.", "The gap in r²SCAN+rVV10 is typically 20 to 30% too narrow, by our tests."], "structure": {"cell": {"a": 7.766, "b": 13.071, "c": 6.993, "beta": 95.41}, "sites": [["N", "4e", 0.2003, 0.1229, 0.1143], ["H", "4e", 0.0274, 0.2416, 0.057], ["H", "4e", 0.1237, 0.6644, 0.7327], ["H", "4e", 0.1531, 0.5726, 0.873], ["H", "4e", 0.2439, 0.1212, 0.6346], ["H", "4e", 0.3906, 0.0146, 0.179], ["H", "4e", 0.4488, 0.6717, 0.7635], ["Cd", "2a", 0, 0, 0], ["C", "4e", 0.1605, 0.2228, 0.1031], ["C", "4e", 0.2819, 0.2008, 0.6462], ["C", "4e", 0.363, 0.0958, 0.1706], ["C", "4e", 0.4515, 0.2286, 0.7026], ["C", "4e", 0.4916, 0.168, 0.2155], ["O", "4e", 0.0752, 0.5982, 0.7651], ["O", "4e", 0.1971, 0.7167, 0.1508], ["O", "4e", 0.2382, 0.582, 0.394], ["O", "4e", 0.306, 0.5494, 0.0667], ["S", "4e", 0.2943, 0.6261, 0.2171]], "relaxed_in": "r²SCAN+rVV10", "starting_structure": "a measured one from the Crystallography Open Database"}, "values": {"r²SCAN_gap_without_the_coupling_eV": 4.25, "r²SCAN_gap_with_the_coupling_eV": 4.25, "valence_top_at": "Γ", "conduction_bottom_at": "near k = (0.17, 0, −0.5)", "valence_spin_splitting_meV": 0, "valence_spin_splitting_coefficient_α_eV_Å": 0, "conduction_spin_splitting_meV": 0, "conduction_spin_splitting_coefficient_α_eV_Å": 0}, "ground_state": {"method": "r²SCAN+rVV10", "program": "dft", "energy_above_hull_meV_per_atom": 209, "magnetic_order": "none"}, "notes_on_the_results": {"notes": ["Without the coupling, neither edge is a threefold level that lies clear of the other bands, so no split-off energy is given.", "The remaining notes are on the crystal's structure and ground state.", "Its volume ends 5% smaller than in the measured structure from which it began. The calculation leaves out thermal and zero-point expansion."]}, "run_times": {"this_property": ["r²SCAN single point, 2 runs (70 atoms): 11 s (18 k-points) and 22 s (60 k-points) on 16 vCPUs (AMD EPYC).", "r²SCAN single point with band energies, 3 runs (70 atoms, 18 k-points): from 17 s (bands at 17 k-points) to 55 s (bands at 69 k-points) on 16 vCPUs (AMD EPYC), summing to 97 s.", "r²SCAN+SOC single point with band energies (70 atoms, 18 k-points, with a search for the band edges over many further k-points): 36 s on 16 vCPUs (AMD EPYC).", "Together these used 44 vCPU-minutes."]}}